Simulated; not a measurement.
{"title": "Selective deposition: the packing of a layer of MeSO₃H [methanesulfonic acid] on bare Mo(110)", "series": [{"series": "Selective deposition: a layer of MeSO₃H [methanesulfonic acid] on each surface", "what_changes": "the surface"}, {"series": "Selective deposition: a layer of each inhibitor on bare Mo(110)", "what_changes": "the inhibitor"}], "layer": "a layer of CH₃SO₃ from MeSO₃H, held by O–Mo bonds", "equation": "MeSO₃H → CH₃SO₃* + ½ H₂", "notation": "A star marks what is bound to the surface.", "method": {"slab": "The slab was cut from the bulk crystal, with 4 atomic layers. The lowest 2 are held at the bulk's places. Its pattern was then repeated in a wider cell. For this record DFT relaxed all but the 44 held atoms of the slab's 88 (Mo₈₈), in a periodic cell of 12.96 by 13.34 Å at 117° (1.54 nm²) that is 25 Å high.", "dft": "Plane-wave PAW DFT, with a cutoff of 540 eV (around which the plane waves fade out), a 2×2 mesh of k-points shifted from Γ by 0.5 and 0.5 of a step, Gaussian smearing of 0.2 eV and a dipole correction. Each gas is one molecule in a box, at the same cutoff. Structures were converged on r²SCAN+rVV10's own forces, nearly always to 0.04 eV/Å, and to 0.1 unless a doubt says otherwise, by our optimiser, in which a learned potential only chooses the next point. Each energy is then a single point with a search for lower electronic states, magnetic ones included. The values in optB88-vdW, rev-vdW-DF2 and RPBE are such single points on r²SCAN+rVV10's structures, and not those methods' own minima or saddles. RPBE has no dispersion term, so can put a state that dispersion binds, as it does a large adsorbed molecule, far too high.", "form": "Its form is the product of a first reaction on the clean face: scission of its O–H bond. Our rule on r²SCAN+rVV10's rates picked it as the likeliest to last, of the forms that were calculated. The hydrogen that it leaves on the face is taken to go as H₂, with no barrier calculated. The fragment may well go on to lose more, which this layer leaves out.", "search": "Molecules were added one at a time, from 966 starts in all, which the potential PET-MAD (PET-MAD-S 1.6, learned from r²SCAN without spin), with D3(BJ) added, relaxed and ranked. The molecules could change their sites, and evenly spaced starts were tried too. The best were also annealed from 450 K with a second learned potential. At each listed coverage DFT took a few steps from the best few of each search, and relaxed the lowest. A lower packing may exist.", "lower_forms": "In r²SCAN+rVV10, the search for a precursor's reactions on this layer found the cell with 9 molecules 0.14 eV lower and the layer with a hole 0.31 eV lower. DFT relaxed each such form, in which molecules or protons have moved. The energies below are the lowest forms', but the structures, their other properties and the run times are the first search's. RPBE wasn't run on all those forms, so some energies lack it."}, "known_errors": ["This method's transition states missed our check against measurements: r²SCAN+rVV10 put 18 of 19, mostly of small molecules on silicon and metals, lower against the gas than experiments do, and was off by 0.38 eV on average (76% of their mean size, or 3.7 decades in a rate at 250 °C), and rev-vdW-DF2 by 0.30 eV (59%). A second check judged r²SCAN+rVV10's mean errors by pass marks that we fixed beforehand. Its measurements are mostly of small molecules, and its desorptions mostly of weakly bound ones, near 200 K. The 55 free-energy barriers to desorption from metals were 22% off, mostly too high, which passes, but is no better than guessing one value for all (rev-vdW-DF2 was 30% off, mostly too low, and misses). Without Au and Ag r²SCAN+rVV10's error is 32%, which would miss. The 31 on bare oxides and graphite were 18% off, which passes (rev-vdW-DF2 was 29% off, and misses). The 20 prefactors of desorption were 1.5 decades off, mostly too high, which only just passes, but is no better than guessing one value for all. The 16 free-energy barriers to a first reaction on metals were 26% off, mostly too low, which misses (rev-vdW-DF2 was 26% off, mostly too low, and misses). The 14 free-energy barriers to a layer's decomposition on metals were 51% off, mostly too high, which misses, and is no better than guessing one value for all (rev-vdW-DF2 was 50% off, and misses). The worst was four times too high, in a perfect layer that left its fragments no free site, and 3 more layers gave no value. The 10 chances that a precursor reacts at a collision were 4.2 decades off, too high in 8, which misses, and is no better than guessing one value for all (rev-vdW-DF2 was 4.0 decades off, too high in 8, and misses). About half of those references are our estimates from the dose that saturates a face, whereas the calculation is for its best site. The 12 chances that H₂ or CH₄ reacts at a collision with a metal were 1.6 decades off, too high in 12, which passes (rev-vdW-DF2 was 1.0 decades off, too high in 10, and passes). The 43 full layers' densities were 27% off, which misses. On metals the outcome was right for 42 of 43 molecules that react on heating, and 18 of 27 that leave whole, which misses. Another 5 of its slowest cases hadn't ended. No rate was checked for a precursor of Mo, Ru or Hf, on a native oxide, or for any precursor on a layer.", "Of 30 random early layers that were searched again, twice as hard and from another seed, 28 (nine on conductors) were compared in r²SCAN+rVV10, as the other two had since been given another form. The full layer's count changed in 10 (36%), by one molecule in seven and by two in three, so its density is rough. At the same coverage the mean energy of adding moved by 0.05 eV on average (4% of its mean size), either way. The first molecule's moved by over 0.1 eV in five, and by 0.69 eV (32%) at most.", "Every molecule takes one form, that of the first on the clean face, and counts only if it lies about as close to the face as that. Later reactions, such as further bonds to the face or cross-links, are left out, as are the barriers to adding each molecule. The cell holds a whole number of molecules, so the density comes in steps of 0.65 per nm². A real layer has disorder and gaps that so small a cell can't show.", "Energies are electronic ones, extrapolated to no smearing, with no zero-point, thermal or entropy terms and no spin–orbit coupling. They hold for this slab and coverage, and the slab's size wasn't varied for this case.", "These are calculated steps on ideal slabs, and no forecast of whether or where a film grows, even where the methods agree. A rule that we built on such steps called 22 of 50 published cases of selective deposition rightly (44%), where always saying “no selectivity” gets 25."], "coverages": {"about": "An energy of adding is the equation's, for each molecule that was added since the row before, and is negative where that is favourable. Heights are those of each molecule's top atom above the clean face's four highest heavy atoms. The hidden share and the widest opening (a circle's diameter) are of the molecules' van der Waals spheres, seen from straight above. The spacing is the mean distance to the nearest molecule's foot. Charges are Bader's, for each molecule's largest fragment. All but the energies are r²SCAN+rVV10's.", "in_order": [{"molecules": 0, "per_nm2": 0.0, "dipole_e_Å": 0.1, "work_function_eV": 4.76}, {"molecules": 1, "per_nm2": 0.7, "energy_of_adding_eV": {"r²SCAN+rVV10": -2.76, "rev-vdW-DF2": -2.5, "optB88-vdW": -2.6, "RPBE": -1.44}, "bonds_to_the_face": {"O–Mo": {"for_each_molecule": 3.0, "mean_Å": 2.23}}, "heights_Å": [4.8], "spacing_Å": 13.0, "hidden_share": 0.13, "widest_opening_Å": 10.3, "charge_e": -0.76, "dipole_e_Å": 0.83, "work_function_eV": 3.9}, {"molecules": 2, "per_nm2": 1.3, "bonds_to_the_face": {"O–Mo": {"for_each_molecule": 3.0, "mean_Å": 2.24}}, "heights_Å": [4.8, 4.8], "spacing_Å": 4.7, "hidden_share": 0.27, "widest_opening_Å": 8.5, "charge_e": -0.77, "dipole_e_Å": 1.36, "work_function_eV": 3.26}, {"molecules": 3, "per_nm2": 2.0, "bonds_to_the_face": {"O–Mo": {"for_each_molecule": 3.0, "mean_Å": 2.24}}, "heights_Å": [4.8, 4.8, 4.8], "spacing_Å": 4.5, "hidden_share": 0.4, "widest_opening_Å": 7.6, "charge_e": -0.78, "dipole_e_Å": 1.78, "work_function_eV": 2.76}, {"molecules": 4, "per_nm2": 2.6, "bonds_to_the_face": {"O–Mo": {"for_each_molecule": 3.0, "mean_Å": 2.25}, "S–Mo": {"for_each_molecule": 0.5, "mean_Å": 3.03}}, "heights_Å": [4.8, 4.8, 4.8, 4.8], "spacing_Å": 4.5, "hidden_share": 0.53, "widest_opening_Å": 5.1, "charge_e": -0.78, "dipole_e_Å": 2.1, "work_function_eV": 2.38}, {"molecules": 5, "per_nm2": 3.3, "bonds_to_the_face": {"O–Mo": {"for_each_molecule": 3.0, "mean_Å": 2.25}}, "heights_Å": [4.8, 4.8, 4.8, 4.8, 4.8], "spacing_Å": 4.5, "hidden_share": 0.66, "widest_opening_Å": 5.0, "charge_e": -0.78, "dipole_e_Å": 2.41, "work_function_eV": 2.01}, {"molecules": 6, "per_nm2": 3.9, "bonds_to_the_face": {"O–Mo": {"for_each_molecule": 3.0, "mean_Å": 2.25}}, "heights_Å": [4.8, 4.8, 4.8, 4.8, 4.8, 4.8], "spacing_Å": 4.5, "hidden_share": 0.79, "widest_opening_Å": 2.9, "charge_e": -0.79, "dipole_e_Å": 2.64, "work_function_eV": 1.73}, {"molecules": 7, "per_nm2": 4.6, "bonds_to_the_face": {"O–Mo": {"for_each_molecule": 2.9, "mean_Å": 2.24}, "S–Mo": {"for_each_molecule": 0.1, "mean_Å": 3.03}}, "heights_Å": [4.7, 4.7, 4.8, 4.8, 4.8, 4.8, 4.9], "spacing_Å": 4.5, "hidden_share": 0.89, "widest_opening_Å": 1.3, "charge_e": -0.77, "dipole_e_Å": 2.5, "work_function_eV": 1.89}, {"molecules": 8, "per_nm2": 5.2, "bonds_to_the_face": {"S–Mo": {"for_each_molecule": 0.2, "mean_Å": 3.03}, "O–Mo": {"for_each_molecule": 2.8, "mean_Å": 2.22}}, "heights_Å": [4.7, 4.7, 4.7, 4.7, 4.8, 4.8, 4.9, 5.0], "spacing_Å": 4.2, "hidden_share": 0.96, "widest_opening_Å": 0.5, "charge_e": -0.75, "dipole_e_Å": 2.28, "work_function_eV": 2.14}, {"molecules": 9, "per_nm2": 5.9, "is": "the full layer", "bonds_to_the_face": {"O–Mo": {"for_each_molecule": 2.3, "mean_Å": 2.17}, "S–Mo": {"for_each_molecule": 0.4, "mean_Å": 3.03}}, "heights_Å": [4.7, 4.7, 4.7, 4.7, 4.8, 4.8, 5.4, 5.5, 5.5], "spacing_Å": 4.1, "hidden_share": 0.99, "widest_opening_Å": 0.4, "charge_e": -0.72, "dipole_e_Å": 1.31, "work_function_eV": 3.28}, {"molecules": 10, "per_nm2": 6.5, "is": "one more than the full layer", "energy_of_adding": "In r²SCAN+rVV10 it's +0.97 eV between the first search's packings, and +1.11 between the lowest forms found. What lowered one of the two cells may lower the other too, so it probably lies between those.", "bonds_to_the_face": {"O–Mo": {"for_each_molecule": 2.2, "mean_Å": 2.16}, "S–Mo": {"for_each_molecule": 0.1, "mean_Å": 3.03}}, "heights_Å": [4.7, 4.7, 4.7, 4.7, 4.8, 4.8, 5.4, 5.5, 5.5, 5.5], "spacing_Å": 3.5, "hidden_share": 1.0, "widest_opening_Å": 0.1, "charge_e": -0.71, "dipole_e_Å": 0.94, "work_function_eV": 3.72}]}, "full_layer": {"criterion": "By our own criterion the layer is full once further molecules would each gain over 2.0 eV less than the first, on average. That is, roughly and within bounds of our own, how much more weakly a molecule could bind and still be taken up and stay at 200 °C.", "molecules": 9, "per_nm2": 5.9, "count_by_each_method_among_the_listed_coverages": {"r²SCAN+rVV10": 9, "rev-vdW-DF2": 9, "optB88-vdW": 9}}, "values": [{"quantity": "the energy of adding the first molecule", "eV": {"r²SCAN+rVV10": -2.76, "rev-vdW-DF2": -2.5, "optB88-vdW": -2.6, "RPBE": -1.44}, "agreement": "The slab's 3 methods with dispersion agree on the sign, and span 0.26 eV, or 9% of r²SCAN+rVV10's value. RPBE, without dispersion, has the same sign as r²SCAN+rVV10."}, {"quantity": "the mean energy of adding a molecule, up to the full layer", "eV": {"r²SCAN+rVV10": -2.52, "rev-vdW-DF2": -2.23, "optB88-vdW": -2.41}, "agreement": "The slab's 3 methods with dispersion agree on the sign, and span 0.29 eV, or 12% of r²SCAN+rVV10's value."}], "notes": ["On a 3×3 mesh of k-points, r²SCAN+rVV10 moves the first molecule's energy by -0.01 eV (0%).", "On a 3×3 mesh of k-points, r²SCAN+rVV10 moves the full layer's mean energy by +0.00 eV (0%)."], "structure": {"about": "The full layer as r²SCAN+rVV10 relaxed it, in Å, without the hydrogens on carbon. The vacuum lies along +z.", "cell_in_the_plane": [[12.96, 0.0], [-6.1, 11.86]], "molecules": ["C -1.20 3.31 16.94; S -1.17 3.26 15.19; O -1.40 4.65 14.73; O 0.15 2.74 14.76; O -2.25 2.36 14.75", "C -0.41 7.14 17.06; S -2.00 7.36 16.32; O -2.52 8.62 16.84; O -1.69 7.45 14.84; O -2.78 6.19 16.66", "C 1.85 -0.65 16.94; S 1.75 -0.56 15.19; O 0.36 -0.20 14.82; O 2.70 0.47 14.74; O 2.16 -1.89 14.72", "C 4.07 4.10 17.00; S 2.57 3.56 16.22; O 1.62 4.66 16.29; O 3.01 3.26 14.82; O 2.17 2.37 16.94", "C 2.94 7.41 16.96; S 2.86 7.51 15.21; O 1.47 7.84 14.83; O 3.81 8.54 14.77; O 3.29 6.18 14.73", "C -0.12 11.33 16.95; S -0.17 11.32 15.20; O -0.62 12.66 14.79; O 1.20 10.98 14.75; O -1.12 10.28 14.78", "C 7.54 3.22 16.94; S 7.47 3.26 15.19; O 6.07 3.58 14.82; O 8.40 4.32 14.76; O 7.91 1.93 14.75", "C -1.51 -0.82 17.06; S -3.09 -0.44 16.37; O -3.45 0.87 16.86; O -2.83 -0.46 14.88; O -3.98 -1.50 16.80", "C 7.28 7.52 16.95; S 7.11 7.51 15.21; O 6.60 8.85 14.82; O 8.47 7.21 14.72; O 6.15 6.46 14.83"], "atoms_of_the_face_that_they_are_bonded_to": "Mo 6.06 6.42 12.58; Mo 4.18 11.34 12.79; Mo 3.86 8.69 12.59; Mo 3.40 5.92 12.60; Mo 7.99 1.65 12.61; Mo 1.51 10.82 12.61; Mo 1.14 8.05 12.63; Mo 5.72 3.73 12.63; Mo 5.35 1.07 12.62; Mo -1.19 10.18 12.58; Mo -1.55 7.54 12.77; Mo -1.85 4.85 12.60; Mo 3.04 3.26 12.74; Mo 2.73 0.59 12.57; Mo -3.84 9.73 12.59; Mo 8.76 7.05 12.60; Mo 8.44 4.37 12.57; Mo 0.40 2.70 12.59; Mo -0.01 -0.04 12.63; Mo 6.49 9.15 12.63; Mo 10.62 2.12 12.60"}, "run_times": ["search for a layer's packing with the learned potential PET-MAD and D3(BJ), 11 runs (96 to 176 atoms): 254 to 834 s each on 32 vCPUs (AMD EPYC).", "r²SCAN+rVV10 relaxation, with the learned potential PET-MAD choosing the steps, 3 runs (88 to 152 atoms): 86 to 1,202 s each on 16 vCPUs (AMD EPYC).", "r²SCAN+rVV10 single point, with a search for lower electronic states, 14 runs (88 to 168 atoms): 847 to 1,824 s each on 16 vCPUs (AMD EPYC, Intel Xeon).", "anneals by molecular dynamics, and relaxations with a learned potential, and not DFT, 10 runs (96 to 168 atoms): 137 to 204 s each on one shared H100.", "r²SCAN+rVV10 start of a relaxation, with the learned potential PET-MAD choosing the steps, 50 runs (96 to 168 atoms): 166 to 618 s each on 16 vCPUs (AMD EPYC, Intel Xeon).", "r²SCAN+rVV10 relaxation of a molecule in the DFT code, with the learned potential PET-MAD choosing the steps, 2 runs (2 to 9 atoms): 11 to 33 s each on 8 vCPUs (AMD EPYC).", "r²SCAN+rVV10 single point of a molecule in the DFT code, with a search for lower electronic states, 2 runs (2 to 9 atoms): 20 to 40 s each on 8 vCPUs (AMD EPYC).", "search for a layer's weakest molecule with the learned potential PET-MAD and D3(BJ) (160 atoms): 231 s on 16 vCPUs (AMD EPYC).", "rev-vdW-DF2 single point, with a search for lower electronic states, 12 runs (88 to 168 atoms): 615 to 844 s each on 16 vCPUs (AMD EPYC, Intel Xeon).", "optB88-vdW single point, with a search for lower electronic states, 12 runs (88 to 168 atoms): 616 to 829 s each on 16 vCPUs (AMD EPYC).", "RPBE single point, with a search for lower electronic states, 12 runs (88 to 168 atoms): 634 to 911 s each on 16 vCPUs (AMD EPYC, Intel Xeon).", "rev-vdW-DF2 single point of a molecule in the DFT code, with a search for lower electronic states, 2 runs (2 to 9 atoms): 18 to 30 s each on 8 vCPUs (AMD EPYC).", "optB88-vdW single point of a molecule in the DFT code, with a search for lower electronic states, 2 runs (2 to 9 atoms): 16 to 35 s each on 8 vCPUs (AMD EPYC).", "RPBE single point of a molecule in the DFT code, with a search for lower electronic states, 2 runs (2 to 9 atoms): 9 to 17 s each on 8 vCPUs (AMD EPYC, Intel Xeon).", "r²SCAN+rVV10 single point, with a search for lower electronic states, 2 runs (96 to 160 atoms): 630 to 1,137 s each on 32 vCPUs (AMD EPYC, Intel Xeon)."]}